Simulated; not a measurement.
{"formula": "CdS", "space_group": "P6_3mc", "property": "large polarons", "method": {"name": "r²SCAN+rVV10, by Fröhlich's model and Feynman's solution of it, from the band masses, the Born charges and the vibrations at Γ, with the response to a field in r²SCAN", "program": "dft", "known_error": "In our tests on six simple semiconductors and halides, the electrons' coupling lay within 20% of the value that follows from measurements in five (listed by Devreese, arXiv:cond-mat/0004497) and was half of it in CuCl (whose measured phonon we took from memory), and holes, edges of d or f bands and compounds of Pb, Bi or Po weren't tested."}, "notes": ["Masses are in electron masses, at the polar phonons' energy from each band edge, and α is the Fröhlich coupling. The model leaves out short-range forces, which can trap a carrier whatever its α.", "The remaining notes are on the crystal's structure and ground state.", "A crystal with this formula and space group has been made, but this one began from another, predicted structure, and needn't have the same arrangement of atoms.", "The gap in r²SCAN+rVV10 is typically 20 to 30% too narrow, by our tests."], "structure": {"cell": {"a": 4.141, "c": 13.489}, "sites": [["Cd", "2a", 0, 0, 0], ["Cd", "2b", "1/3", "2/3", 0.2502], ["S", "2a", 0, 0, 0.188], ["S", "2b", "1/3", "2/3", 0.4382]], "relaxed_in": "r²SCAN+rVV10", "starting_structure": "a calculated one from the Alexandria database"}, "values": {"electron_frohlich_coupling": 0.53, "electron_polaron_binding_meV": 20, "electron_polaron_mass_m_e": 0.17, "hole_frohlich_coupling": 1.29, "hole_polaron_binding_meV": 48, "hole_polaron_mass_m_e": 1.4, "mean_longitudinal_polar_phonon_meV": 37}, "ground_state": {"method": "r²SCAN+rVV10", "program": "dft", "energy_above_hull_meV_per_atom": 0, "magnetic_order": "none"}, "notes_on_the_results": {"notes": ["ε∞ is 5.44 and ε₀ is 8.81, and 1/ε∞ − 1/ε₀, as a mean over directions, is 0.0703. The longitudinal polar modes that screen most lie at about 37 meV.", "Electrons, at Γ: the conductivity mass is 0.15, and α uses ⟨√m⟩² = 0.15. Summed over the polar modes, α is 0.53, and with a mean phonon of 37 meV the length √(ħ/2mω) is 25.8 Å. The polaron is bound by 19.7 meV, and its mass is 0.17.", "Holes, at Γ: the conductivity mass is 1.1, and α uses ⟨√m⟩² = 0.91, over 3 bands. Summed over the polar modes, α is 1.29, and with a mean phonon of 37 meV the length √(ħ/2mω) is 10.6 Å. The polaron is bound by 48.4 meV, and its mass is 1.4. By direction and band, the masses run from about 0.14 to 1.6 or more, so one mass stands for them only roughly."]}, "run_times": {"this_property": ["r²SCAN+rVV10 finite-difference Γ-point phonons with their ground state (8 atoms, 98 k-points): 21 s on 16 vCPUs (AMD EPYC).", "r²SCAN DFPT permittivity and Born charges with their ground state (8 atoms, 98 k-points, 300-point k-mesh for the density and further k-points of its own for the field's response): 57 s on 4 vCPUs (AMD EPYC).", "r²SCAN+rVV10 single point with band energies (8 atoms, 72 k-points, bands at 42 k-points): 13 s on 4 vCPUs (AMD EPYC).", "Together these used 10 vCPU-minutes."]}}